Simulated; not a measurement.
{"material": "amorphous Si₀.₉Sc₀.₁O₁.₉₅ on GaN", "family": "amorphous insulators on GaN and silicon carbide", "design": {"channel": "GaN", "host": "Si", "guest": "Sc", "share": 0.1, "nitrogen": 0}, "what": "one periodic stack of amorphous Si₀.₉Sc₀.₁O₁.₉₅ and GaN(0001), with two interfaces", "formula": "Ga120Sc4H18N120O89Si37", "method": "Quenched from the melt with the learned potential PET-MAD, and partly relaxed in r²SCAN with the channel's inner planes held. The barriers use this stack's line-up, HSE06 edges for the channel, and dielectric-dependent PBE0 edges for the vibrating glass. The channel is two mirrored halves, whose backs are capped with hydrogen and face each other across a gap.", "check_against_measurements": {"summary": "Barriers for holes were compared with 18 photoemission values from three groups, mostly of simple oxides on GaN. A change of insulator within one group's values was 0.63 eV off, against 1.03 eV for predicting no change, but among the metal oxides alone it was hardly better than predicting no change. Barriers for electrons failed the same check (1.6 eV off, no better than no change), and oxynitrides, the interface's own dipole and the other properties are unchecked.", "properties": {"barrier for holes": {"bar": "missed, with an error in a change of 0.63 eV, where 0.5 was allowed and predicting no change gives 1.03", "least_change_taken_as_resolved": "0.65 eV"}}, "failed": {"barrier for electrons": "an error in a change of 1.63 eV, against a bar of 0.50 and 1.60 for predicting no change"}}, "known_limit": "Against 12 measured cases on GaN and SiC, ten of this method's conduction edges were within about 0.8 eV, as often high as low. MgO's was about 3 eV too low, and that of an oxide of Al and Ti 1.5 eV too high. So a change in the barrier for electrons between insulators was no better than predicting none.", "caveats": ["By our own rule, a cell is partly crystallised if its cations' strongest Bragg peak is over half a perfect crystal's. Glassy ones have 0.15 to 0.4 of it, and some lie between.", "The hybrid's gaps of these glasses can miss those of real films by about 2 eV either way. Silica's is 9.9 eV against a measured 8.9 (Afanas'ev and Stesmans, 2000), and MgO's barriers on GaN are 2.3 eV for holes and 0.1 for electrons, against a measured 1.2 and 2.8 (Supardan and colleagues, 2019)."], "against_photoemission": "This very pair wasn't compared. In the check's SiO₂ on GaN, the barrier for holes is within 0.1 eV of the median of 2 series of measurements (whose values span 1.2 eV). This design may miss by another amount.", "quench_ps": 13.8, "partly_crystallised": false, "strongest_bragg_peak_of_the_cations": 0.219, "barriers_ev": {"electrons": 4.464, "holes": 1.509}, "r2scan_gap_at_one_k_point_ev": 0.157, "largest_force_left_ev_angstrom": 0.162, "structure_from_learned_potential": {"lattice_angstrom": [[9.567, 5.524, 0.0], [-9.567, 5.524, 0.0], [0.0, 0.0, 48.114]], "sites_fractional": [["Ga", 0.0011, 0.4985, 0.5776], ["Ga", 0.1691, 0.8357, 0.5838], ["Ga", 0.0014, 0.9957, 0.5832], ["Ga", 0.1673, 0.3285, 0.5856], ["Ga", 0.3281, 0.6576, 0.5848], ["Ga", 0.332, 0.1675, 0.5836], ["Ga", 0.5014, 0.5013, 0.5807], ["Ga", 0.6727, 0.8391, 0.5859], ["Ga", 0.4953, 0.9971, 0.5796], ["Ga", 0.6667, 0.3226, 0.587], ["Ga", 0.8326, 0.6665, 0.5825], ["Ga", 0.8295, 0.1586, 0.5803], ["N", 0.167, 0.6666, 0.5698], ["N", 0.3314, 0.0015, 0.5688], ["N", 0.1648, 0.1639, 0.5697], ["N", 0.3304, 0.4957, 0.5694], ["N", 0.4988, 0.8274, 0.5721], ["N", 0.506, 0.3331, 0.5712], ["N", 0.6677, 0.6723, 0.5693], ["N", 0.8353, 0.9942, 0.5688], ["N", 0.6635, 0.1637, 0.568], ["N", 0.8303, 0.4933, 0.5714], ["N", 0.0018, 0.8275, 0.5695], ["N", 0.9993, 0.3297, 0.5708], ["Ga", 0.1683, 0.6685, 0.5288], ["Ga", 0.3324, 0.0007, 0.5287], ["Ga", 0.1663, 0.1663, 0.5295], ["Ga", 0.3324, 0.4991, 0.5293], ["Ga", 0.5006, 0.8314, 0.5299], ["Ga", 0.5012, 0.3326, 0.5299], ["Ga", 0.6669, 0.6685, 0.5291], ["Ga", 0.8333, 0.9976, 0.5289], ["Ga", 0.6662, 0.1674, 0.5284], ["Ga", 0.8309, 0.4985, 0.5293], ["Ga", 0.0006, 0.8329, 0.5293], ["Ga", 0.0008, 0.3317, 0.5289], ["N", 0.0, 0.5, 0.5159], ["N", 0.1667, 0.8333, 0.5159], ["N", 0.0, 0.0, 0.5159], ["N", 0.1667, 0.3333, 0.5159], ["N", 0.3333, 0.6667, 0.5159], ["N", 0.3333, 0.1667, 0.5159], ["N", 0.5, 0.5, 0.5159], ["N", 0.6667, 0.8333, 0.5159], ["N", 0.5, 0.0, 0.5159], ["N", 0.6667, 0.3333, 0.5159], ["N", 0.8333, 0.6667, 0.5159], ["N", 0.8333, 0.1667, 0.5159], ["Ga", 0.0, 0.5, 0.4752], ["Ga", 0.1667, 0.8333, 0.4752], ["Ga", 0.0, 0.0, 0.4752], ["Ga", 0.1667, 0.3333, 0.4752], ["Ga", 0.3333, 0.6667, 0.4752], ["Ga", 0.3333, 0.1667, 0.4752], ["Ga", 0.5, 0.5, 0.4752], ["Ga", 0.6667, 0.8333, 0.4752], ["Ga", 0.5, 0.0, 0.4752], ["Ga", 0.6667, 0.3333, 0.4752], ["Ga", 0.8333, 0.6667, 0.4752], ["Ga", 0.8333, 0.1667, 0.4752], ["N", 0.1667, 0.6667, 0.4619], ["N", 0.3333, 1.0, 0.4619], ["N", 0.1667, 0.1667, 0.4619], ["N", 0.3333, 0.5, 0.4619], ["N", 0.5, 0.8333, 0.4619], ["N", 0.5, 0.3333, 0.4619], ["N", 0.6667, 0.6667, 0.4619], ["N", 0.8333, 1.0, 0.4619], ["N", 0.6667, 0.1667, 0.4619], ["N", 0.8333, 0.5, 0.4619], ["N", 0.0, 0.8333, 0.4619], ["N", 1.0, 0.3333, 0.4619], ["Ga", 0.1667, 0.6667, 0.4212], ["Ga", 0.3333, 1.0, 0.4212], ["Ga", 0.1667, 0.1667, 0.4212], ["Ga", 0.3333, 0.5, 0.4212], ["Ga", 0.5, 0.8333, 0.4212], ["Ga", 0.5, 0.3333, 0.4212], ["Ga", 0.6667, 0.6667, 0.4212], ["Ga", 0.8333, 1.0, 0.4212], ["Ga", 0.6667, 0.1667, 0.4212], ["Ga", 0.8333, 0.5, 0.4212], ["Ga", 0.0, 0.8333, 0.4212], ["Ga", 1.0, 0.3333, 0.4212], ["N", 0.0, 0.5, 0.4079], ["N", 0.1667, 0.8333, 0.4079], ["N", 0.0, 0.0, 0.4079], ["N", 0.1667, 0.3333, 0.4079], ["N", 0.3333, 0.6667, 0.4079], ["N", 0.3333, 0.1667, 0.4079], ["N", 0.5, 0.5, 0.4079], ["N", 0.6667, 0.8333, 0.4079], ["N", 0.5, 0.0, 0.4079], ["N", 0.6667, 0.3333, 0.4079], ["N", 0.8333, 0.6667, 0.4079], ["N", 0.8333, 0.1667, 0.4079], ["Ga", 0.0, 0.5, 0.3672], ["Ga", 0.1667, 0.8333, 0.3672], ["Ga", 0.0, 0.0, 0.3672], ["Ga", 0.1667, 0.3333, 0.3672], ["Ga", 0.3333, 0.6667, 0.3672], ["Ga", 0.3333, 0.1667, 0.3672], ["Ga", 0.5, 0.5, 0.3672], ["Ga", 0.6667, 0.8333, 0.3672], ["Ga", 0.5, 0.0, 0.3672], ["Ga", 0.6667, 0.3333, 0.3672], ["Ga", 0.8333, 0.6667, 0.3672], ["Ga", 0.8333, 0.1667, 0.3672], ["N", 0.1667, 0.6667, 0.3539], ["N", 0.3333, 1.0, 0.3539], ["N", 0.1667, 0.1667, 0.3539], ["N", 0.3333, 0.5, 0.3539], ["N", 0.5, 0.8333, 0.3539], ["N", 0.5, 0.3333, 0.3539], ["N", 0.6667, 0.6667, 0.3539], ["N", 0.8333, 1.0, 0.3539], ["N", 0.6667, 0.1667, 0.3539], ["N", 0.8333, 0.5, 0.3539], ["N", 0.0, 0.8333, 0.3539], ["N", 1.0, 0.3333, 0.3539], ["H", 0.3333, 1.0, 0.3327], ["H", 0.1667, 0.1667, 0.3327], ["H", 0.3333, 0.5, 0.3327], ["H", 0.5, 0.8333, 0.3327], ["H", 0.6667, 0.6667, 0.3327], ["H", 0.6667, 0.1667, 0.3327], ["H", 0.8333, 0.5, 0.3327], ["H", 0.0, 0.8333, 0.3327], ["H", 1.0, 0.3333, 0.3327], ["Ga", 0.0022, 0.5023, 0.0024], ["Ga", 0.1752, 0.8363, 0.0021], ["Ga", 0.9972, 0.996, 0.9982], ["Ga", 0.1693, 0.34, 0.0026], ["Ga", 0.3381, 0.672, 0.0014], ["Ga", 0.3299, 0.1612, 0.9989], ["Ga", 0.4945, 0.4953, 0.9979], ["Ga", 0.6681, 0.8357, 0.0053], ["Ga", 0.5045, 0.0078, 0.0015], ["Ga", 0.6702, 0.3408, 0.0004], ["Ga", 0.8414, 0.6705, 0.9987], ["Ga", 0.8364, 0.1721, 0.9992], ["N", 0.1688, 0.6652, 0.014], ["N", 0.3387, 0.0039, 0.0153], ["N", 0.162, 0.1666, 0.0118], ["N", 0.3369, 0.5033, 0.0149], ["N", 0.5039, 0.8388, 0.0144], ["N", 0.497, 0.3317, 0.0121], ["N", 0.6691, 0.6654, 0.0101], ["N", 0.8343, 0.004, 0.0129], ["N", 0.6753, 0.1775, 0.0137], ["N", 0.8403, 0.5083, 0.0143], ["N", 0.0039, 0.8343, 0.0132], ["N", 0.0012, 0.3367, 0.0144], ["Ga", 0.1669, 0.6664, 0.0545], ["Ga", 0.3344, 0.0011, 0.0548], ["Ga", 0.1662, 0.1661, 0.0533], ["Ga", 0.3341, 0.5004, 0.0546], ["Ga", 0.4994, 0.8342, 0.055], ["Ga", 0.4989, 0.3323, 0.0532], ["Ga", 0.6667, 0.6646, 0.0538], ["Ga", 0.8352, 0.0024, 0.0542], ["Ga", 0.6684, 0.1687, 0.054], ["Ga", 0.8344, 0.5011, 0.0546], ["Ga", 0.0005, 0.8334, 0.0538], ["Ga", 0.9999, 0.3336, 0.0547], ["N", 0.0, 0.5, 0.0673], ["N", 0.1667, 0.8333, 0.0673], ["N", 0.0, 0.0, 0.0673], ["N", 0.1667, 0.3333, 0.0673], ["N", 0.3333, 0.6667, 0.0673], ["N", 0.3333, 0.1667, 0.0673], ["N", 0.5, 0.5, 0.0673], ["N", 0.6667, 0.8333, 0.0673], ["N", 0.5, 0.0, 0.0673], ["N", 0.6667, 0.3333, 0.0673], ["N", 0.8333, 0.6667, 0.0673], ["N", 0.8333, 0.1667, 0.0673], ["Ga", 0.0, 0.5, 0.108], ["Ga", 0.1667, 0.8333, 0.108], ["Ga", 0.0, 0.0, 0.108], ["Ga", 0.1667, 0.3333, 0.108], ["Ga", 0.3333, 0.6667, 0.108], ["Ga", 0.3333, 0.1667, 0.108], ["Ga", 0.5, 0.5, 0.108], ["Ga", 0.6667, 0.8333, 0.108], ["Ga", 0.5, 0.0, 0.108], ["Ga", 0.6667, 0.3333, 0.108], ["Ga", 0.8333, 0.6667, 0.108], ["Ga", 0.8333, 0.1667, 0.108], ["N", 0.1667, 0.6667, 0.1213], ["N", 0.3333, 1.0, 0.1213], ["N", 0.1667, 0.1667, 0.1213], ["N", 0.3333, 0.5, 0.1213], ["N", 0.5, 0.8333, 0.1213], ["N", 0.5, 0.3333, 0.1213], ["N", 0.6667, 0.6667, 0.1213], ["N", 0.8333, 1.0, 0.1213], ["N", 0.6667, 0.1667, 0.1213], ["N", 0.8333, 0.5, 0.1213], ["N", 0.0, 0.8333, 0.1213], ["N", 1.0, 0.3333, 0.1213], ["Ga", 0.1667, 0.6667, 0.1619], ["Ga", 0.3333, 1.0, 0.1619], ["Ga", 0.1667, 0.1667, 0.1619], ["Ga", 0.3333, 0.5, 0.1619], ["Ga", 0.5, 0.8333, 0.1619], ["Ga", 0.5, 0.3333, 0.1619], ["Ga", 0.6667, 0.6667, 0.1619], ["Ga", 0.8333, 1.0, 0.1619], ["Ga", 0.6667, 0.1667, 0.1619], ["Ga", 0.8333, 0.5, 0.1619], ["Ga", 0.0, 0.8333, 0.1619], ["Ga", 1.0, 0.3333, 0.1619], ["N", 0.0, 0.5, 0.1752], ["N", 0.1667, 0.8333, 0.1752], ["N", 0.0, 0.0, 0.1752], ["N", 0.1667, 0.3333, 0.1752], ["N", 0.3333, 0.6667, 0.1752], ["N", 0.3333, 0.1667, 0.1752], ["N", 0.5, 0.5, 0.1752], ["N", 0.6667, 0.8333, 0.1752], ["N", 0.5, 0.0, 0.1752], ["N", 0.6667, 0.3333, 0.1752], ["N", 0.8333, 0.6667, 0.1752], ["N", 0.8333, 0.1667, 0.1752], ["Ga", 0.0, 0.5, 0.2159], ["Ga", 0.1667, 0.8333, 0.2159], ["Ga", 0.0, 0.0, 0.2159], ["Ga", 0.1667, 0.3333, 0.2159], ["Ga", 0.3333, 0.6667, 0.2159], ["Ga", 0.3333, 0.1667, 0.2159], ["Ga", 0.5, 0.5, 0.2159], ["Ga", 0.6667, 0.8333, 0.2159], ["Ga", 0.5, 0.0, 0.2159], ["Ga", 0.6667, 0.3333, 0.2159], ["Ga", 0.8333, 0.6667, 0.2159], ["Ga", 0.8333, 0.1667, 0.2159], ["N", 0.1667, 0.6667, 0.2292], ["N", 0.3333, 1.0, 0.2292], ["N", 0.1667, 0.1667, 0.2292], ["N", 0.3333, 0.5, 0.2292], ["N", 0.5, 0.8333, 0.2292], ["N", 0.5, 0.3333, 0.2292], ["N", 0.6667, 0.6667, 0.2292], ["N", 0.8333, 1.0, 0.2292], ["N", 0.6667, 0.1667, 0.2292], ["N", 0.8333, 0.5, 0.2292], ["N", 0.0, 0.8333, 0.2292], ["N", 1.0, 0.3333, 0.2292], ["H", 0.3333, 1.0, 0.2504], ["H", 0.1667, 0.1667, 0.2504], ["H", 0.3333, 0.5, 0.2504], ["H", 0.5, 0.8333, 0.2504], ["H", 0.6667, 0.6667, 0.2504], ["H", 0.6667, 0.1667, 0.2504], ["H", 0.8333, 0.5, 0.2504], ["H", 0.0, 0.8333, 0.2504], ["H", 1.0, 0.3333, 0.2504], ["O", 0.7625, 0.0839, 0.6142], ["Si", 0.1869, 0.6378, 0.7957], ["O", 0.3931, 0.9294, 0.7389], ["O", 0.7728, 0.8301, 0.8608], ["Si", 0.9456, 0.8382, 0.9385], ["O", 0.8085, 0.3951, 0.7568], ["O", 0.1641, 0.8586, 0.8607], ["O", 0.046, 0.3171, 0.7615], ["O", 0.2749, 0.6099, 0.6208], ["O", 0.5781, 0.4209, 0.766], ["O", 0.4536, 0.5163, 0.7997], ["Si", 0.9609, 0.001, 0.7536], ["O", 0.368, 0.6746, 0.9644], ["Si", 0.0121, 0.346, 0.9484], ["Si", 0.7303, 0.0114, 0.7872], ["O", 0.042, 0.004, 0.8726], ["Si", 0.4266, 0.3993, 0.7762], ["Si", 0.9772, 0.9583, 0.6522], ["O", 0.8585, 0.8339, 0.9113], ["O", 0.243, 0.572, 0.8202], ["O", 0.5732, 0.9402, 0.7753], ["Sc", 0.9409, 0.7719, 0.7076], ["Si", 0.6619, 0.6438, 0.6333], ["Si", 0.2945, 0.1442, 0.6528], ["O", 0.6136, 0.9927, 0.917], ["O", 0.6016, 0.9329, 0.8654], ["O", 0.4894, 0.0053, 0.6193], ["O", 0.3417, 0.2544, 0.794], ["O", 0.3223, 0.5604, 0.6711], ["O", 0.553, 0.0375, 0.966], ["O", 0.3618, 0.8098, 0.6579], ["O", 0.9606, 0.1014, 0.7289], ["O", 0.5261, 0.6889, 0.8413], ["O", 0.7135, 0.9459, 0.8184], ["Si", 0.8346, 0.3967, 0.7222], ["Si", 0.6379, 0.3282, 0.752], ["O", 0.36, 0.0459, 0.661], ["O", 0.9664, 0.4698, 0.9579], ["O", 0.9187, 0.8154, 0.6686], ["O", 0.6684, 0.8033, 0.6291], ["O", 0.906, 0.303, 0.7158], ["Si", 0.9676, 0.3324, 0.7885], ["O", 0.5094, 0.5345, 0.6186], ["O", 0.213, 0.8357, 0.966], ["O", 0.7513, 0.4279, 0.8654], ["O", 0.9817, 0.8804, 0.7419], ["Si", 0.8838, 0.9333, 0.8837], ["O", 0.0332, 0.5068, 0.7872], ["O", 0.7056, 0.4291, 0.9667], ["O", 0.7866, 0.6356, 0.6188], ["Si", 0.3362, 0.5307, 0.9505], ["O", 0.335, 0.1885, 0.6207], ["O", 0.7385, 0.675, 0.7159], ["Si", 0.6956, 0.0524, 0.8879], ["Si", 0.3838, 0.0615, 0.75], ["O", 0.3446, 0.4128, 0.7505], ["Si", 0.17, 0.0079, 0.855], ["O", 0.6356, 0.5863, 0.6641], ["O", 0.532, 0.3295, 0.8917], ["O", 0.8683, 0.0129, 0.6612], ["O", 0.1507, 0.7466, 0.8118], ["O", 0.8086, 0.4638, 0.914], ["O", 0.4393, 0.4778, 0.9614], ["Si", 0.7022, 0.9146, 0.6598], ["O", 0.6603, 0.5556, 0.8294], ["O", 0.0499, 0.3352, 0.9166], ["O", 0.8992, 0.2045, 0.9628], ["Si", 0.3458, 0.9244, 0.6406], ["O", 0.6281, 0.7969, 0.6834], ["O", 0.1073, 0.5942, 0.6653], ["O", 0.7139, 0.2049, 0.8816], ["Si", 0.6549, 0.1138, 0.6312], ["Si", 0.8353, 0.5024, 0.9459], ["Sc", 0.3275, 0.5588, 0.7211], ["Si", 0.0841, 0.7177, 0.8422], ["O", 0.4186, 0.4141, 0.8531], ["O", 0.1275, 0.7902, 0.7011], ["O", 0.8173, 0.954, 0.7708], ["O", 0.1048, 0.9131, 0.9282], ["O", 0.2122, 0.8558, 0.6206], ["O", 0.6806, 0.2683, 0.624], ["Si", 0.5043, 0.5403, 0.831], ["Si", 0.1182, 0.4683, 0.8408], ["O", 0.0645, 0.5713, 0.8544], ["O", 0.8145, 0.1842, 0.7893], ["O", 0.4753, 0.739, 0.7356], ["O", 0.6434, 0.0263, 0.6597], ["O", 0.3755, 0.9961, 0.9252], ["O", 0.1693, 0.4056, 0.9643], ["Si", 0.4432, 0.8339, 0.7552], ["O", 0.1687, 0.334, 0.7116], ["O", 0.2717, 0.2979, 0.898], ["O", 0.9777, 0.9486, 0.6189], ["O", 0.1574, 0.0294, 0.8225], ["Si", 0.6509, 0.849, 0.8449], ["O", 0.1748, 0.3246, 0.6225], ["Si", 0.3886, 0.296, 0.8769], ["O", 0.6647, 0.3351, 0.7177], ["Si", 0.1986, 0.3933, 0.899], ["O", 0.8454, 0.0547, 0.8904], ["O", 0.6218, 0.2294, 0.9267], ["O", 0.3449, 0.1493, 0.7289], ["Si", 0.5401, 0.0656, 0.9337], ["O", 0.0123, 0.3325, 0.8223], ["O", 0.891, 0.6739, 0.9534], ["Si", 0.2617, 0.6422, 0.6533], ["Si", 0.6225, 0.6487, 0.6942], ["O", 0.3631, 0.2905, 0.6699], ["O", 0.2807, 0.1052, 0.9634], ["O", 0.3103, 0.7228, 0.7747], ["Si", 0.7764, 0.5513, 0.8469], ["O", 0.1698, 0.4212, 0.868], ["O", 0.2756, 0.0064, 0.7764], ["O", 0.0858, 0.093, 0.776], ["O", 0.5404, 0.1711, 0.7627], ["Sc", 0.3399, 0.3071, 0.7124], ["Si", 0.6783, 0.3217, 0.8965], ["Si", 0.249, 0.9665, 0.9457], ["O", 0.9186, 0.9137, 0.9646], ["O", 0.4752, 0.5183, 0.7049], ["Sc", 0.3365, 0.4269, 0.645], ["O", 0.1337, 0.0707, 0.6623], ["Si", 0.0233, 0.2682, 0.7285], ["Si", 0.0929, 0.6341, 0.6979], ["O", 0.9214, 0.6851, 0.8414], ["Si", 0.214, 0.0942, 0.7915], ["O", 0.921, 0.5461, 0.7066], ["O", 0.3161, 0.1372, 0.8657], ["O", 0.3072, 0.5282, 0.9177], ["O", 0.1665, 0.5834, 0.7198]]}, "structure_after_r2scan": {"lattice_angstrom": [[9.567, 5.524, 0.0], [-9.567, 5.524, 0.0], [0.0, 0.0, 48.114]], "sites_fractional": [["Ga", 0.0168, 0.5065, 0.5837], ["Ga", 0.1654, 0.836, 0.5813], ["Ga", 0.9973, 0.9943, 0.583], ["Ga", 0.1649, 0.3263, 0.5851], ["Ga", 0.3156, 0.6536, 0.5829], ["Ga", 0.3307, 0.1669, 0.5851], ["Ga", 0.4985, 0.5019, 0.58], ["Ga", 0.6705, 0.84, 0.5858], ["Ga", 0.4931, 0.9968, 0.5791], ["Ga", 0.6685, 0.3246, 0.5872], ["Ga", 0.8295, 0.664, 0.5837], ["Ga", 0.8269, 0.159, 0.5808], ["N", 0.1665, 0.6728, 0.567], ["N", 0.3311, 0.0041, 0.5685], ["N", 0.1641, 0.1608, 0.5699], ["N", 0.3268, 0.4959, 0.569], ["N", 0.4938, 0.8247, 0.5724], ["N", 0.504, 0.3329, 0.5717], ["N", 0.6668, 0.6727, 0.5693], ["N", 0.8328, 0.9957, 0.5685], ["N", 0.6615, 0.1639, 0.5679], ["N", 0.8374, 0.4949, 0.5731], ["N", 0.9957, 0.8266, 0.5693], ["N", 0.9978, 0.3301, 0.5713], ["Ga", 0.1663, 0.6675, 0.5279], ["Ga", 0.3323, 0.0013, 0.5287], ["Ga", 0.1664, 0.1658, 0.5298], ["Ga", 0.3318, 0.4991, 0.529], ["Ga", 0.4998, 0.8308, 0.53], ["Ga", 0.501, 0.3319, 0.5304], ["Ga", 0.6676, 0.6688, 0.5293], ["Ga", 0.8332, 0.9984, 0.5289], ["Ga", 0.6664, 0.1677, 0.5285], ["Ga", 0.8339, 0.4988, 0.5309], ["Ga", 0.999, 0.8323, 0.5293], ["Ga", 0.0005, 0.3334, 0.53], ["N", 0.0, 0.5, 0.5159], ["N", 0.1667, 0.8333, 0.5159], ["N", 0.0, 0.0, 0.5159], ["N", 0.1667, 0.3333, 0.5159], ["N", 0.3333, 0.6667, 0.5159], ["N", 0.3333, 0.1667, 0.5159], ["N", 0.5, 0.5, 0.5159], ["N", 0.6667, 0.8333, 0.5159], ["N", 0.5, 0.0, 0.5159], ["N", 0.6667, 0.3333, 0.5159], ["N", 0.8333, 0.6667, 0.5159], ["N", 0.8333, 0.1667, 0.5159], ["Ga", 0.0, 0.5, 0.4752], ["Ga", 0.1667, 0.8333, 0.4752], ["Ga", 0.0, 0.0, 0.4752], ["Ga", 0.1667, 0.3333, 0.4752], ["Ga", 0.3333, 0.6667, 0.4752], ["Ga", 0.3333, 0.1667, 0.4752], ["Ga", 0.5, 0.5, 0.4752], ["Ga", 0.6667, 0.8333, 0.4752], ["Ga", 0.5, 0.0, 0.4752], ["Ga", 0.6667, 0.3333, 0.4752], ["Ga", 0.8333, 0.6667, 0.4752], ["Ga", 0.8333, 0.1667, 0.4752], ["N", 0.1667, 0.6667, 0.4619], ["N", 0.3333, 1.0, 0.4619], ["N", 0.1667, 0.1667, 0.4619], ["N", 0.3333, 0.5, 0.4619], ["N", 0.5, 0.8333, 0.4619], ["N", 0.5, 0.3333, 0.4619], ["N", 0.6667, 0.6667, 0.4619], ["N", 0.8333, 1.0, 0.4619], ["N", 0.6667, 0.1667, 0.4619], ["N", 0.8333, 0.5, 0.4619], ["N", 0.0, 0.8333, 0.4619], ["N", 1.0, 0.3333, 0.4619], ["Ga", 0.1667, 0.6667, 0.4212], ["Ga", 0.3333, 1.0, 0.4212], ["Ga", 0.1667, 0.1667, 0.4212], ["Ga", 0.3333, 0.5, 0.4212], ["Ga", 0.5, 0.8333, 0.4212], ["Ga", 0.5, 0.3333, 0.4212], ["Ga", 0.6667, 0.6667, 0.4212], ["Ga", 0.8333, 1.0, 0.4212], ["Ga", 0.6667, 0.1667, 0.4212], ["Ga", 0.8333, 0.5, 0.4212], ["Ga", 0.0, 0.8333, 0.4212], ["Ga", 1.0, 0.3333, 0.4212], ["N", 0.0, 0.5, 0.4079], ["N", 0.1667, 0.8333, 0.4079], ["N", 0.0, 0.0, 0.4079], ["N", 0.1667, 0.3333, 0.4079], ["N", 0.3333, 0.6667, 0.4079], ["N", 0.3333, 0.1667, 0.4079], ["N", 0.5, 0.5, 0.4079], ["N", 0.6667, 0.8333, 0.4079], ["N", 0.5, 0.0, 0.4079], ["N", 0.6667, 0.3333, 0.4079], ["N", 0.8333, 0.6667, 0.4079], ["N", 0.8333, 0.1667, 0.4079], ["Ga", 0.0, 0.5, 0.3672], ["Ga", 0.1667, 0.8333, 0.3672], ["Ga", 0.0, 0.0, 0.3672], ["Ga", 0.1667, 0.3333, 0.3672], ["Ga", 0.3333, 0.6667, 0.3672], ["Ga", 0.3333, 0.1667, 0.3672], ["Ga", 0.5, 0.5, 0.3672], ["Ga", 0.6667, 0.8333, 0.3672], ["Ga", 0.5, 0.0, 0.3672], ["Ga", 0.6667, 0.3333, 0.3672], ["Ga", 0.8333, 0.6667, 0.3672], ["Ga", 0.8333, 0.1667, 0.3672], ["N", 0.1667, 0.6667, 0.3539], ["N", 0.3333, 1.0, 0.3539], ["N", 0.1667, 0.1667, 0.3539], ["N", 0.3333, 0.5, 0.3539], ["N", 0.5, 0.8333, 0.3539], ["N", 0.5, 0.3333, 0.3539], ["N", 0.6667, 0.6667, 0.3539], ["N", 0.8333, 1.0, 0.3539], ["N", 0.6667, 0.1667, 0.3539], ["N", 0.8333, 0.5, 0.3539], ["N", 0.0, 0.8333, 0.3539], ["N", 1.0, 0.3333, 0.3539], ["H", 0.3333, 1.0, 0.3327], ["H", 0.1667, 0.1667, 0.3327], ["H", 0.3333, 0.5, 0.3327], ["H", 0.5, 0.8333, 0.3327], ["H", 0.6667, 0.6667, 0.3327], ["H", 0.6667, 0.1667, 0.3327], ["H", 0.8333, 0.5, 0.3327], ["H", 0.0, 0.8333, 0.3327], ["H", 1.0, 0.3333, 0.3327], ["Ga", 0.0, 0.5014, 0.002], ["Ga", 0.174, 0.8345, 0.0017], ["Ga", 0.9967, 0.9944, 0.9981], ["Ga", 0.168, 0.3396, 0.0026], ["Ga", 0.3374, 0.6709, 0.0008], ["Ga", 0.3258, 0.1575, 0.9986], ["Ga", 0.4923, 0.4928, 0.9975], ["Ga", 0.6697, 0.8352, 0.0042], ["Ga", 0.503, 0.0072, 0.0011], ["Ga", 0.6665, 0.336, 0.0003], ["Ga", 0.8402, 0.6703, 0.9982], ["Ga", 0.8366, 0.1709, 0.9999], ["N", 0.1681, 0.6637, 0.0138], ["N", 0.3366, 0.0019, 0.0153], ["N", 0.1603, 0.1664, 0.012], ["N", 0.3361, 0.5027, 0.0148], ["N", 0.5045, 0.8387, 0.0135], ["N", 0.4937, 0.3285, 0.0119], ["N", 0.667, 0.6634, 0.0102], ["N", 0.8346, 0.003, 0.0133], ["N", 0.6743, 0.1746, 0.0138], ["N", 0.8377, 0.5065, 0.0139], ["N", 0.0034, 0.833, 0.0133], ["N", 0.0006, 0.3371, 0.0146], ["Ga", 0.1667, 0.6661, 0.0543], ["Ga", 0.3339, 0.0009, 0.0546], ["Ga", 0.1659, 0.1661, 0.0533], ["Ga", 0.334, 0.5005, 0.0544], ["Ga", 0.4996, 0.8344, 0.0545], ["Ga", 0.4982, 0.3319, 0.053], ["Ga", 0.6665, 0.6643, 0.0535], ["Ga", 0.835, 0.0019, 0.0542], ["Ga", 0.6681, 0.1682, 0.054], ["Ga", 0.8341, 0.5011, 0.0542], ["Ga", 0.0004, 0.8332, 0.0537], ["Ga", 0.9999, 0.3339, 0.0547], ["N", 0.0, 0.5, 0.0673], ["N", 0.1667, 0.8333, 0.0673], ["N", 0.0, 0.0, 0.0673], ["N", 0.1667, 0.3333, 0.0673], ["N", 0.3333, 0.6667, 0.0673], ["N", 0.3333, 0.1667, 0.0673], ["N", 0.5, 0.5, 0.0673], ["N", 0.6667, 0.8333, 0.0673], ["N", 0.5, 0.0, 0.0673], ["N", 0.6667, 0.3333, 0.0673], ["N", 0.8333, 0.6667, 0.0673], ["N", 0.8333, 0.1667, 0.0673], ["Ga", 0.0, 0.5, 0.108], ["Ga", 0.1667, 0.8333, 0.108], ["Ga", 0.0, 0.0, 0.108], ["Ga", 0.1667, 0.3333, 0.108], ["Ga", 0.3333, 0.6667, 0.108], ["Ga", 0.3333, 0.1667, 0.108], ["Ga", 0.5, 0.5, 0.108], ["Ga", 0.6667, 0.8333, 0.108], ["Ga", 0.5, 0.0, 0.108], ["Ga", 0.6667, 0.3333, 0.108], ["Ga", 0.8333, 0.6667, 0.108], ["Ga", 0.8333, 0.1667, 0.108], ["N", 0.1667, 0.6667, 0.1213], ["N", 0.3333, 1.0, 0.1213], ["N", 0.1667, 0.1667, 0.1213], ["N", 0.3333, 0.5, 0.1213], ["N", 0.5, 0.8333, 0.1213], ["N", 0.5, 0.3333, 0.1213], ["N", 0.6667, 0.6667, 0.1213], ["N", 0.8333, 1.0, 0.1213], ["N", 0.6667, 0.1667, 0.1213], ["N", 0.8333, 0.5, 0.1213], ["N", 0.0, 0.8333, 0.1213], ["N", 1.0, 0.3333, 0.1213], ["Ga", 0.1667, 0.6667, 0.1619], ["Ga", 0.3333, 1.0, 0.1619], ["Ga", 0.1667, 0.1667, 0.1619], ["Ga", 0.3333, 0.5, 0.1619], ["Ga", 0.5, 0.8333, 0.1619], ["Ga", 0.5, 0.3333, 0.1619], ["Ga", 0.6667, 0.6667, 0.1619], ["Ga", 0.8333, 1.0, 0.1619], ["Ga", 0.6667, 0.1667, 0.1619], ["Ga", 0.8333, 0.5, 0.1619], ["Ga", 0.0, 0.8333, 0.1619], ["Ga", 1.0, 0.3333, 0.1619], ["N", 0.0, 0.5, 0.1752], ["N", 0.1667, 0.8333, 0.1752], ["N", 0.0, 0.0, 0.1752], ["N", 0.1667, 0.3333, 0.1752], ["N", 0.3333, 0.6667, 0.1752], ["N", 0.3333, 0.1667, 0.1752], ["N", 0.5, 0.5, 0.1752], ["N", 0.6667, 0.8333, 0.1752], ["N", 0.5, 0.0, 0.1752], ["N", 0.6667, 0.3333, 0.1752], ["N", 0.8333, 0.6667, 0.1752], ["N", 0.8333, 0.1667, 0.1752], ["Ga", 0.0, 0.5, 0.2159], ["Ga", 0.1667, 0.8333, 0.2159], ["Ga", 0.0, 0.0, 0.2159], ["Ga", 0.1667, 0.3333, 0.2159], ["Ga", 0.3333, 0.6667, 0.2159], ["Ga", 0.3333, 0.1667, 0.2159], ["Ga", 0.5, 0.5, 0.2159], ["Ga", 0.6667, 0.8333, 0.2159], ["Ga", 0.5, 0.0, 0.2159], ["Ga", 0.6667, 0.3333, 0.2159], ["Ga", 0.8333, 0.6667, 0.2159], ["Ga", 0.8333, 0.1667, 0.2159], ["N", 0.1667, 0.6667, 0.2292], ["N", 0.3333, 1.0, 0.2292], ["N", 0.1667, 0.1667, 0.2292], ["N", 0.3333, 0.5, 0.2292], ["N", 0.5, 0.8333, 0.2292], ["N", 0.5, 0.3333, 0.2292], ["N", 0.6667, 0.6667, 0.2292], ["N", 0.8333, 1.0, 0.2292], ["N", 0.6667, 0.1667, 0.2292], ["N", 0.8333, 0.5, 0.2292], ["N", 0.0, 0.8333, 0.2292], ["N", 1.0, 0.3333, 0.2292], ["H", 0.3333, 1.0, 0.2504], ["H", 0.1667, 0.1667, 0.2504], ["H", 0.3333, 0.5, 0.2504], ["H", 0.5, 0.8333, 0.2504], ["H", 0.6667, 0.6667, 0.2504], ["H", 0.6667, 0.1667, 0.2504], ["H", 0.8333, 0.5, 0.2504], ["H", 0.0, 0.8333, 0.2504], ["H", 1.0, 0.3333, 0.2504], ["O", 0.744, 0.0711, 0.6133], ["Si", 0.1756, 0.621, 0.7959], ["O", 0.369, 0.9167, 0.7417], ["O", 0.7603, 0.824, 0.8622], ["Si", 0.9279, 0.8256, 0.9395], ["O", 0.7921, 0.3846, 0.7591], ["O", 0.1481, 0.8501, 0.8602], ["O", 0.0283, 0.3067, 0.7631], ["O", 0.1703, 0.57, 0.6136], ["O", 0.5602, 0.4041, 0.7691], ["O", 0.4459, 0.5118, 0.8011], ["Si", 0.9375, 0.9873, 0.7531], ["O", 0.365, 0.671, 0.9637], ["Si", 0.0059, 0.3408, 0.9487], ["Si", 0.7118, 0.9998, 0.7884], ["O", 0.0272, 0.9929, 0.8753], ["Si", 0.4111, 0.3876, 0.779], ["Si", 0.9548, 0.9431, 0.6513], ["O", 0.8376, 0.8191, 0.9128], ["O", 0.2297, 0.5521, 0.8201], ["O", 0.5502, 0.9264, 0.7785], ["Sc", 0.911, 0.7523, 0.7064], ["Si", 0.6463, 0.6379, 0.6337], ["Si", 0.2796, 0.1204, 0.6543], ["O", 0.5958, 0.9927, 0.9181], ["O", 0.5935, 0.9314, 0.8663], ["O", 0.4751, 0.9973, 0.6187], ["O", 0.3146, 0.2448, 0.7965], ["O", 0.2917, 0.5329, 0.6603], ["O", 0.5309, 0.0581, 0.9659], ["O", 0.3289, 0.7712, 0.6489], ["O", 0.9428, 0.093, 0.7289], ["O", 0.5105, 0.685, 0.843], ["O", 0.7046, 0.9352, 0.8192], ["Si", 0.8174, 0.3881, 0.7244], ["Si", 0.6208, 0.3143, 0.7543], ["O", 0.3405, 0.0168, 0.6615], ["O", 0.9596, 0.4641, 0.9577], ["O", 0.8846, 0.7961, 0.6669], ["O", 0.6558, 0.7974, 0.6299], ["O", 0.8891, 0.2954, 0.7174], ["Si", 0.9481, 0.3199, 0.7901], ["O", 0.4975, 0.5348, 0.6172], ["O", 0.206, 0.8283, 0.9655], ["O", 0.7562, 0.4268, 0.8648], ["O", 0.9533, 0.8659, 0.7402], ["Si", 0.8682, 0.9236, 0.8856], ["O", 0.0169, 0.4954, 0.7888], ["O", 0.696, 0.4134, 0.9661], ["O", 0.769, 0.6248, 0.6194], ["Si", 0.3303, 0.5253, 0.9502], ["O", 0.3343, 0.1823, 0.6231], ["O", 0.7065, 0.6469, 0.7144], ["Si", 0.6848, 0.0481, 0.8894], ["Si", 0.3657, 0.0527, 0.7529], ["O", 0.3343, 0.4055, 0.7529], ["Si", 0.1509, 0.9987, 0.8557], ["O", 0.5965, 0.5669, 0.6636], ["O", 0.5276, 0.3294, 0.8876], ["O", 0.8542, 0.0063, 0.6614], ["O", 0.156, 0.7411, 0.8118], ["O", 0.8013, 0.461, 0.9136], ["O", 0.433, 0.4719, 0.9612], ["Si", 0.6875, 0.9059, 0.6601], ["O", 0.6447, 0.5507, 0.8334], ["O", 0.0417, 0.3271, 0.9172], ["O", 0.8935, 0.1997, 0.9633], ["Si", 0.326, 0.9062, 0.6382], ["O", 0.6104, 0.7884, 0.6835], ["O", 0.0734, 0.5698, 0.6653], ["O", 0.7111, 0.2025, 0.882], ["Si", 0.6404, 0.1039, 0.6312], ["Si", 0.8253, 0.4924, 0.9458], ["Sc", 0.3103, 0.5539, 0.7293], ["Si", 0.0781, 0.7113, 0.8411], ["O", 0.3952, 0.4072, 0.8534], ["O", 0.1008, 0.7781, 0.6976], ["O", 0.7932, 0.9438, 0.7698], ["O", 0.0858, 0.8992, 0.9288], ["O", 0.1942, 0.8603, 0.6184], ["O", 0.67, 0.2595, 0.624], ["Si", 0.4892, 0.5365, 0.8328], ["Si", 0.1043, 0.4565, 0.8415], ["O", 0.0602, 0.5677, 0.8544], ["O", 0.7949, 0.1727, 0.7904], ["O", 0.4717, 0.7429, 0.7355], ["O", 0.6261, 0.0151, 0.6594], ["O", 0.3573, 0.9979, 0.9241], ["O", 0.1642, 0.4025, 0.9644], ["Si", 0.4293, 0.8258, 0.7563], ["O", 0.1531, 0.3302, 0.7141], ["O", 0.2631, 0.2893, 0.8989], ["O", 0.9492, 0.9361, 0.6179], ["O", 0.1264, 0.0175, 0.8236], ["Si", 0.6393, 0.8435, 0.8462], ["O", 0.1832, 0.3183, 0.6213], ["Si", 0.3755, 0.2887, 0.8761], ["O", 0.6472, 0.3235, 0.72], ["Si", 0.1894, 0.384, 0.8993], ["O", 0.8305, 0.0441, 0.8935], ["O", 0.6037, 0.2312, 0.9244], ["O", 0.3305, 0.1452, 0.7323], ["Si", 0.5219, 0.0705, 0.9329], ["O", 0.9931, 0.3202, 0.8237], ["O", 0.8777, 0.663, 0.9544], ["Si", 0.2106, 0.6036, 0.6475], ["Si", 0.5907, 0.6354, 0.694], ["O", 0.3435, 0.2601, 0.6735], ["O", 0.2525, 0.09, 0.9644], ["O", 0.2924, 0.6896, 0.7724], ["Si", 0.7706, 0.5463, 0.8461], ["O", 0.1544, 0.4083, 0.8686], ["O", 0.2573, 0.9991, 0.7791], ["O", 0.0627, 0.0767, 0.7757], ["O", 0.5251, 0.1568, 0.7648], ["Sc", 0.3192, 0.2991, 0.7142], ["Si", 0.6724, 0.3214, 0.8945], ["Si", 0.2322, 0.9577, 0.9457], ["O", 0.9018, 0.8997, 0.9661], ["O", 0.4345, 0.5144, 0.7036], ["Sc", 0.3411, 0.4032, 0.6454], ["O", 0.1151, 0.0455, 0.6605], ["Si", 0.0051, 0.259, 0.73], ["Si", 0.074, 0.624, 0.6973], ["O", 0.914, 0.673, 0.8369], ["Si", 0.1891, 0.0836, 0.793], ["O", 0.9049, 0.5369, 0.7088], ["O", 0.2997, 0.1296, 0.865], ["O", 0.299, 0.5212, 0.9176], ["O", 0.1608, 0.5852, 0.7181]]}, "definitions": "The barrier for holes is the channel's valence edge less the insulator's, and that for electrons is the insulator's conduction edge less the channel's. By our own rule, the glass's valence edge passes over one filled level for every 20 anions, which in oxides usually puts it 0.2 to 0.7 eV under the highest, and with nitrogen can put it further. Its conduction edge passes over up to as many empty levels that are spread over fewer than ten atoms.", "run_times": ["r²SCAN and HSE06 on the channel's crystal (4 atoms): 11 s on 16 vCPUs (Intel Xeon).", "melt, quench and vibrations of the glass with PET-MAD, 6 runs (115 atoms): 929 to 3,135 s each on 4 vCPUs (AMD EPYC, Intel Xeon).", "r²SCAN relaxation of the glass in the DFT code, 6 runs (115 atoms): 183 to 496 s each on 16 vCPUs (AMD EPYC, Intel Xeon).", "levels of the glass in the DFT code, once with HSE06 and twice with dielectric-dependent PBE0, 6 runs (115 atoms): 244 to 432 s each on 16 vCPUs (AMD EPYC, Intel Xeon).", "melt and quench of the insulator on the channel with PET-MAD, 10 runs (298 atoms): 1,289 to 6,623 s each on 16 vCPUs (AMD EPYC).", "r²SCAN relaxation of the stack in the DFT code, 10 runs (388 atoms): 256 to 1,274 s each on 16 vCPUs (AMD EPYC, Intel Xeon)."]}